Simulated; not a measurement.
{"formula": "AgCl", "space_group": "Fm-3m", "property": "relaxed structure and ground state", "method": {"name": "r²SCAN-L", "program": "VASP 6.6.1", "in_general": "The crystal is relaxed with density functional theory in VASP, a plane-wave PAW code, using r²SCAN-L, a meta-GGA functional that takes the density's Laplacian in place of the orbitals' kinetic energy, with spin. DFT starts from a learned potential's guess (PET-MAD or PET-OMat) where that lies near the starting structure, and from the starting structure too where the guess goes far. A few collinear magnetic orders are tried wherever a moment survives, and the relaxation keeps the starting symmetry unless such an order lowers it. All this is at 0 K, for perfectly ordered crystals, without zero-point energy, spin–orbit coupling, a Hubbard U or long-range dispersion forces. VASP gives the energies, forces and stresses, and our own optimiser moves the atoms and the cell, with the stress corrected for the finite cutoff. With moments it converges badly in VASP at these settings. In our tests on 16 small magnets a tenth of its runs failed, and only four crystals had a result after four or more hours on 16 CPUs. Four elements that it doesn't take here converged in it to energies that seem too low by over 0.1 eV per atom, and a compound could do the same.", "caveats": ["In our tests this functional took one or more elements, which it isn't run on, to energies that seem too low by over 0.1 eV per atom. A compound could do the same."]}, "structure": {"cell": {"a": 5.574}, "sites": [["Ag", "4a", 0, 0, 0], ["Cl", "4b", 0.5, 0.5, 0.5]], "relaxed_in": "r²SCAN-L", "starting_structure": "a measured one from the Crystallography Open Database", "before_relaxation": {"space_group": "Fm-3m", "cell": {"a": 5.546}, "sites": [["Ag", "4a", 0, 0, 0], ["Cl", "4b", 0.5, 0.5, 0.5]]}}, "values": {"volume_Å3_per_atom": 21.65, "density_g_per_cm3": 5.5, "formation_energy_eV_per_atom": -0.627, "band_gap_eV": 1.28, "least_direct_gap_eV": 3.22, "magnetic_order": "none"}, "measured": ["Measured at an unlisted temperature: a = 5.546 Å (Hull and Keen, Physical Review B, 1999; COD 9011666). The relaxed volume is 1.5% larger."], "notes_on_the_results": {"notes": ["Relaxed AgCl: space group Fm-3m, 2 atoms in the primitive cell, 21.65 Å³ per atom, 5.50 g/cm³", "Neighbours: Ag has 6 Cl at 2.79 Å [AgCl₆ octahedron]. Cl has 6 Ag at 2.79 Å. The shortest Ag–Ag distance is 3.94 Å.", "Formation energy: −0.627 eV per atom, from fcc Ag (space group Fm-3m) and Cl₂ molecules.", "Magnetism: no moments survive from a start with parallel spins.", "Band gap (r²SCAN-L): 1.28 eV, indirect, from L to Γ. The least direct gap is 3.22 eV, at a point near k = (0.1, 0.1, 0). Here k is in the reciprocal axes of the conventional cell."]}, "run_times": {"this_calculation": ["VASP, r²SCAN-L single point, 2 runs (2 atoms): 28 s (5×5×5 k-mesh, spin-polarised, light settings) and 35 s (432 k-points) on 4 vCPUs (AMD EPYC).", "The learned potential PET-OMat, finite-difference Hessian to precondition DFT's relaxation (2 atoms): 8 s on 4 vCPUs (AMD EPYC).", "VASP, r²SCAN-L relaxation (2 atoms, 5×5×5 k-mesh, 3 steps): 76 s on 4 vCPUs (AMD EPYC).", "VASP, r²SCAN-L single point with band energies (2 atoms, 6×6×6 k-mesh, bands at 133 k-points): 2.4 min on 4 vCPUs (AMD EPYC).", "Together these used 19 vCPU-minutes."]}}